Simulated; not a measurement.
{"formula": "Sr4ZnTi3O12", "space_group": "Im-3m", "property": "magnetocrystalline anisotropy and orbital moments", "method": {"name": "r²SCAN with spin–orbit coupling, by second variation with a local stand-in for r²SCAN's exchange–correlation kernel in the spins' response", "program": "dft", "known_error": "On 20 ferromagnetic metals in our tests, given their measured structures and orders, it had the measured easy direction for 15 and the anisotropy constant within a factor of two for 10, but another order can reverse its sign."}, "notes": ["These values belong to the calculated collinear order, which may well not be the real one, and another order would have others.", "The finest k-mesh has 216 points, with 137 empty bands and a smearing of 0.1 eV.", "By its cubic symmetry the crystal has no anisotropy of second order.", "An element's sites are numbered as they come in the structure.", "The remaining notes are on the crystal's structure and ground state.", "r²SCAN can give a metal moments that are too large, or that the real one lacks, and can choose the wrong order."], "caution": "The crystal's structure or ground state is in some doubt; see the notes after the results.", "structure": {"cell": {"a": 7.841}, "sites": [["Sr", "8c", 0.25, 0.25, 0.25], ["Zn", "2a", 0, 0, 0], ["Ti", "6b", 0, 0.5, 0.5], ["O", "12d", 0.25, 0, 0.5], ["O", "12e", 0.2567, 0, 0]], "relaxed_in": "r²SCAN", "starting_structure": "a calculated one from the Alexandria database"}, "values": {"anisotropy_constant_MJ_per_m3": null}, "ground_state": {"method": "r²SCAN", "program": "dft", "energy_above_hull_meV_per_atom": 78, "magnetic_order": "ferromagnetic"}, "notes_on_the_results": {"notes": ["None of the figures below is given as a value, since it is an oxide or a halide that comes out as a metal, which is often false and then spoils the anisotropy.", "Spin–orbit coupling is added to the collinear state by second variation. In r²SCAN the spin moments within atomic spheres are Zn 0.15, O1 0.10, O2 0.19 μB. The net spin moment gives μ₀M = 0.09 T.", "Orbital moments within atomic spheres, in second variation, with the spins along a, and positive where parallel to the atom's spin: Zn 0.009 μB.", "The remaining notes are on the crystal's structure and ground state.", "Its largest moments lie on anions, and r²SCAN could have missed a gap that needs a distortion, or an order of the orbitals or charges.", "The ground state's Fermi level lies about 0.6 eV below a gap of about 2.5 eV, with 2 holes between them for every 20 atoms. The crystal's carriers and moments are those of holes in its anions' p bands. A functional without exact exchange spreads such holes too far, and so can a hybrid on the same symmetric structure. A real crystal would probably trap them, on single anions or in bonds between two, and not be a magnetic metal."]}, "run_times": {"this_property": ["r²SCAN single point with force-theorem magnetic anisotropy (20 atoms, 6×6×6 k-mesh, spin-polarised): 50 s on 16 vCPUs (Intel Xeon)."]}}